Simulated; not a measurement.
{"formula": "Mg3Zn2Al", "space_group": "Fd-3m", "property": "electric field gradients and quadrupole couplings", "method": {"name": "r²SCAN", "program": "dft", "known_error": "In our tests on 74 crystals, 83 quadrupole couplings of various elements lay typically 10% from the measured ones, and within 25% four times in five, though small ones can be far off."}, "notes": ["The gradients are for atoms at rest. Vzz is the tensor's principal value of largest size. A coupling is the size of eQVzz/h, for the isotope's tabulated quadrupole moment Q (Stone, IAEA, INDC(NDS)-0833, 2021)."], "caution": "Some of these results are doubtful; see the notes after them.", "structure": {"origin_choice": 2, "cell": {"a": 12.042}, "sites": [["Mg", "48f", 0.432, 0.125, 0.125], ["Zn", "32e", 0.2098, 0.2098, 0.2098], ["Al", "16c", 0, 0, 0]], "relaxed_in": "r²SCAN", "starting_structure": "a guess, made by putting other elements into another crystal's structure, and relaxing or resizing it with learned potentials"}, "values": {"sites": {"Mg": {"Vzz_1e21_V_per_m2": -0.8, "asymmetry": 0.09, "isotope": "25Mg", "quadrupole_coupling_size_MHz": 3.86, "highest_NQR_line_MHz": 1.16}, "Zn": {"Vzz_1e21_V_per_m2": 1.75, "asymmetry": 0.0, "isotope": "67Zn", "quadrupole_coupling_size_MHz": 5.16, "highest_NQR_line_MHz": 1.55}, "Al": {"Vzz_1e21_V_per_m2": -1.23, "asymmetry": 0.0, "Vzz_axis": "along ⟨111⟩", "isotope": "27Al", "quadrupole_coupling_size_MHz": 4.34, "highest_NQR_line_MHz": 1.3}}}, "ground_state": {"method": "r²SCAN", "program": "dft", "energy_above_hull_meV_per_atom": 0, "magnetic_order": "none"}, "notes_on_the_results": {"notes": ["Among the atoms of Al, Vzz lies along 4 different directions.", "By Löwdin's projections, Al's p orbital along the axis of Vzz holds 1.24 electrons, and the two across it 1.25 each on average. These counts move charge from anions to cations, so they compare only between sites with like neighbours, and to about 0.03 electron. In our tests an imbalance of under 0.2 electron followed the gradient poorly.", "At Mg and Zn, a coarser mesh of k-points may change the gradient by up to a quarter, or by 0.04 × 10²¹ V/m² where it is small."]}, "run_times": {"this_property": ["r²SCAN single point with electric field gradients (24 atoms, 432 k-points): 7 s on 16 vCPUs (AMD EPYC).", "r²SCAN single point with electric field gradients (24 atoms, 6×6×6 k-mesh): 23 s on 4 vCPUs (AMD EPYC).", "r²SCAN single point (24 atoms, 6×6×6 k-mesh): 31 s on 4 vCPUs (AMD EPYC).", "Together these used 5.5 vCPU-minutes."]}}